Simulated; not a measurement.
{"formula": "BeHCl", "space_group": "Cmc2_1", "property": "effective masses", "method": {"name": "r²SCAN+rVV10 without spin–orbit coupling or phonons, as the bare bands' conductivity masses, averaged over each edge's carriers at 300 K", "program": "The DFT code and BoltzTraP2 26.3.1", "known_error": "In our tests against HSE06 with spin–orbit coupling, r²SCAN's mean masses were 8% off for the electrons of 12 semiconductors and 13% off for the holes of nine, which were mostly too light."}, "notes": ["The layers lie in the ac plane.", "A carrier's mass is the harmonic mean over directions.", "The distance to the next band is the least at one k-point, among the states within 0.1 eV of the edge.", "Coordinates of k are in the reciprocal axes of the conventional cell.", "The remaining notes are on the crystal's structure and ground state.", "The gap in r²SCAN+rVV10 is typically 20 to 30% too narrow, by our tests."], "values": {"electron_mass_mₑ": 0.9, "electron_masses_by_direction_mₑ": {"along a": 0.51, "along c": 0.8, "along b": 8.5}, "electron_mass_within_layers_mₑ": 0.62, "electron_density_of_states_mass_mₑ": 1.3, "effective_density_of_conduction_states_at_300_K_per_cm3": 3.7e+19, "conduction_bottom_at": "Γ", "distance_to_the_next_conduction_band_eV": 0.95, "hole_mass_mₑ": 1.9, "hole_masses_by_direction_mₑ": {"along b": 1.8, "along c": 1.9, "along a": 2.0}, "hole_mass_within_layers_mₑ": 1.9, "hole_density_of_states_mass_mₑ": 4.5, "effective_density_of_valence_states_at_300_K_per_cm3": 2.4e+20, "valence_top_at": "near k = (0, 0, 0.42)", "distance_to_the_next_valence_band_eV": 0.0}, "structure": {"cell": {"a": 3.264, "b": 12.705, "c": 4.104}, "sites": [["Be", "4a", 0, 0.0597, 0], ["H", "4a", 0, 0.0403, 0.3434], ["Cl", "4a", 0, 0.3525, 0.3955]], "relaxed_in": "r²SCAN+rVV10", "starting_structure": "a calculated one from the Alexandria database"}, "ground_state": {"method": "r²SCAN+rVV10", "program": "dft", "energy_above_hull_meV_per_atom": 0, "magnetic_order": "none"}, "run_times": {"this_property": ["r²SCAN+rVV10 single point with band energies, 4 runs (6 atoms, 144 k-points): from 5 s (bands at 1 k-point) to 10 s (bands at 285 k-points) on 4 vCPUs, summing to 30 s.", "r²SCAN+rVV10 single point with band energies, 2 runs (6 atoms, 144 k-points, bands at 320 k-points): 4 to 5 s each on 16 vCPUs (AMD EPYC).", "BoltzTraP2, band interpolation and Boltzmann transport (6 atoms, 3 bands, 625 irreducible k-points): 8 s on 4 vCPUs (AMD EPYC).", "Together these used 4.9 vCPU-minutes."]}}